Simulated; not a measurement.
{"formula": "Ca4PtBi", "space_group": "C2/c", "property": "orbital make-up of the electronic states", "method": {"name": "r²SCAN, with Löwdin's projections of the states", "program": "our DFT code", "known_error": "In our tests on 61 crystals, our DFT code and VASP agreed within 0.05 eV on a centre and 1 point on a share nine times in ten, but another choice of orbitals often changes a share by 10 to 60% of itself, and typically moves a centre by 0.1 eV, or by 0.3 for an early metal's d and 0.7 for a metal's p."}, "notes": ["Our DFT code projects the states on free atoms' orbitals, made orthogonal by Löwdin's method, and our own script averages over energy, so counts and shares are approximate.", "A shell's centre is the mean energy of the middle 80% of its filled states, over all its element's atoms, and its marks are the means around their 10% and 90% points. Its count includes its share of the bonds, so a formally empty shell has one too.", "Energies are from the Fermi level, and states are counted down to −12 eV, or −17 for Bi 6s and Bi 6p. A shell may have gaps between its marks, so its centre is a mean and needn't be a level. Weight in a distant band can pull a mark far out, and the centre too.", "Densities of states are of both spins, and are converged to about 5%, except beside narrow peaks and in dips. Those at the Fermi level are averaged over about 0.1 eV, so beside a steep edge they take in its tail.", "The rest of the states lies in shells that aren't named, such as most elements' outer s, or in no orbital, as between the atoms. Most metals' empty p shells aren't projected on, so their neighbours' counts and shares take in part of that weight.", "The empty d shell of Ca is projected on for the shares, and not for the counts.", "The d shell of Ca is wide enough to take in part of the neighbours' states, so its weight at the Fermi level can be too high.", "These states are calculated without spin–orbit coupling, which would split Bi 6p and Pt 5d."], "values": {"filled_shells": {"Pt 5d": {"electrons_per_atom": 9.5, "centre_eV": -3.22, "lower_mark_eV": -3.7, "upper_mark_eV": -2.5}, "Bi 6s": {"electrons_per_atom": 1.9, "centre_eV": -11.07, "lower_mark_eV": -11.2, "upper_mark_eV": -9.4}, "Bi 6p": {"electrons_per_atom": 4.9, "centre_eV": -2.54, "lower_mark_eV": -3.5, "upper_mark_eV": -1.4}}, "states_at_the_fermi_level_per_eV_per_atom": 0.6, "mean_states_per_eV_per_atom_in_ranges_from_the_fermi_level": {"−1.5 to 0 eV": 0.37, "−0.3 to 0 eV": 0.5, "0 to 0.3 eV": 0.64, "0 to 1.5 eV": 0.78}, "shares_at_the_fermi_level_percent": {"Ca 3d": 51, "Bi 6p": 7, "Pt 5d": 3, "the rest": 38}, "states_at_the_fermi_level_per_eV_per_atom_of_its_element": {"Ca 3d": 0.46, "Pt 5d": 0.12, "Bi 6s": 0.015, "Bi 6p": 0.24}}, "structure": {"cell": {"a": 9.633, "b": 13.881, "c": 6.631, "beta": 120.58}, "sites": [["Ca", "8f", 0.1137, 0.1691, 0.0836], ["Ca", "8f", 0.22, 0.4393, 0.2978], ["Pt", "4e", 0, 0.0014, 0.25], ["Bi", "4e", 0, 0.6353, 0.25]], "relaxed_in": "r²SCAN", "starting_structure": "a calculated one from the Alexandria database"}, "ground_state": {"method": "r²SCAN", "program": "our DFT code", "energy_above_hull_meV_per_atom": 104, "magnetic_order": "none"}, "notes_on_the_results": {"notes": ["Within 1.5 eV of the Fermi level the density of states, per eV and atom and averaged over about 0.1 eV, is highest (1.01) at +1.25 eV. Within 1.5 eV of the Fermi level it is lowest (0.090) at the lower end of that range."]}, "run_times": {"this_property": ["Our DFT code, r²SCAN single point with density of states, 2 runs (12 atoms, 150 k-points, 972-point k-mesh for the density of states): 64 s to 1.8 min each on 16 vCPUs (Intel Xeon).", "Of these, the runs added for the analysis of the shells (methods run: r²SCAN) used 29 vCPU-minutes.", "Of these, the runs added for the analysis of the Fermi level (methods run: r²SCAN) used 17 vCPU-minutes.", "A calculation may also rest on runs that weren't added for it."]}}